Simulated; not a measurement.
{"formula": "ZnGa2S4", "space_group": "I-4", "property": "point defect", "of": {"defect": "F on S's site"}, "method": {"name": "HSE06 supercell at one k-point, with the atoms held where r²SCAN left them after a search in PBEsol, and corrected for its size", "program": "VASP 6.6.1, with our DFT code for the band gap and the permittivities, and pydefect 0.10.1 for the correction", "known_error": "Twenty donors' levels were 0.13 eV from measured ones on average, but the eight deeper than 0.1 eV were 0.3 off and the worst 1.2."}, "notes": ["Charges from +1 to −3 were calculated, in a supercell of 56 atoms whose images lie 10.6 Å apart. There, at one mean-value k-point, away from Γ, VASP relaxed 17 defect structures with PBEsol, and then, with r²SCAN, the best at each charge that the defect held. A relaxation stops, often at its first step in the second functional, once it is predicted to gain under 4 meV more in the first or 8 meV in the second, and that gain is counted. One that runs out of steps may have up to 50 meV left. The size correction (after Kumagai and Oba) uses a static permittivity of 8.4 to 8.9 by axis.", "Only the nearest neighbours are listed, so longer bonds may be left out.", "The remaining notes are on the crystal's structure and ground state.", "The gap in r²SCAN is typically 20 to 30% too narrow, by our tests."], "caution": "Some of these results are doubtful; see the notes after them.", "structure": {"cell": {"a": 5.311, "c": 10.399}, "sites": [["Zn", "2a", 0, 0, 0], ["Ga", "2b", 0, 0, 0.5], ["Ga", "2c", 0, 0.5, 0.25], ["S", "8g", 0.241, 0.2503, 0.6301]], "relaxed_in": "r²SCAN", "starting_structure": "a calculated one from the Materials Project"}, "values": {"host_band_gap_eV": 3.54, "stable_charges": [1, -1], "transition_levels": [{"charges": "+1/-1", "above_valence_band_eV": 2.46, "below_conduction_band_eV": 1.08}]}, "ground_state": {"method": "r²SCAN", "program": "our DFT code", "energy_above_hull_meV_per_atom": 0, "magnetic_order": "none"}, "notes_on_the_results": {"notes": ["VASP then ran HSE06 on five of the defect's structures and on the perfect cell, with the atoms held. Those are the states that were stable in r²SCAN or might become so, and the hybrid hasn't tested any other charge. The valence-band top is the perfect cell's highest level, moved by r²SCAN's step from its k-point to the true top, and the gap of 3.5 eV is HSE06's by our DFT code.", "As the Fermi level rises through the gap, the defect's charge goes from +1 to −1. (+1/−1) lies 2.46 eV above the valence-band top and 1.08 eV below the conduction-band bottom. It takes more than one electron at once (negative U), and there the charge 0 lies 0.20 eV higher.", "Counting from the valence-band top, the study from r²SCAN's energies, in the same gap, has (+1/−1) at 2.35 eV.", "At a charge of +1, it has 2 Ga at 1.98 Å, where S had 2 Ga at 2.29 Å and 1 Zn at 2.34 Å (of which 1 Zn is now 3.30 Å away), and lies 0.7 Å off the site. At a charge of −1, it has 1 Zn at 1.95 Å and 1 Ga at 2.00 Å, where S had 2 Ga at 2.29 Å and 1 Zn at 2.34 Å (of which 1 Ga is now 2.85 Å away), and lies 1.0 Å off the site.", "HSE06 often makes so wide a gap too narrow, by a few tenths of an eV or, in the widest, by over 2 eV, so levels may lie further from one edge or both than is given, and one just inside the true gap may be missed."]}, "run_times": {"this_property": ["Our DFT code, r²SCAN single point (7 atoms, 75 k-points): 6 s on 4 vCPUs (AMD EPYC).", "Our DFT code, HSE06 single point with band energies (7 atoms, 75 k-points, bands at 3 k-points): 35 s on 16 vCPUs (AMD EPYC).", "Our DFT code, r²SCAN single point with band energies (7 atoms, 128 k-points, bands at 4 k-points): 7 s on 4 vCPUs (AMD EPYC).", "Our DFT code, r²SCAN DFPT Γ-point phonons, permittivity and Born charges with their ground state (7 atoms, 5×5×5 k-mesh, further k-points of its own for the field's response): 15 s on 16 vCPUs (AMD EPYC).", "pydefect, finite-size charge corrections, 22 runs: 2 to 3 s each on 4 vCPUs, summing to 49 s.", "Its runs, timed or not, include those on the perfect crystal, and the semilocal search for the defect's structures."]}}